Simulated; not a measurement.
{"material": "amorphous Si₂Ta₂O₉ on SiGe₃", "family": "amorphous insulators on silicon, germanium and other cubic channels", "design": {"channel": "SiGe3", "host": "Ta", "guest": "Si", "share": 0.5, "nitrogen": 0}, "what": "one cell of amorphous Si₂Ta₂O₉", "formula": "Ta16O72Si16", "method": "Quenched from the melt with the learned potential PET-MAD, which also gave the vibrations, and relaxed with its cell in r²SCAN (our DFT code). The gap with vibrations is from one snapshot, so its difference from the gap at rest is noisy. A gap is at Γ. It passes over one filled level for every 20 anions, and up to as many empty ones that are spread over fewer than ten atoms. The optical permittivity is from r²SCAN in VASP.", "check_against_measurements": {"summary": "This method failed its check, against internal photoemission from one group on 12 channels and photoemission from seven groups on silicon. Between channels, a change in the insulator's conduction edge over the channel's valence edge was 0.68 eV off (root mean square), where 0.5 was allowed and predicting no change gives 0.70. A change of insulator was 0.69 eV off for electrons, against 0.64, and 0.87 for holes, against 0.92. Without silica, both were about twice as far off as predicting no change. Against internal photoemission, the conduction edges of insulators other than silica lay 0.5 eV too low on silicon, on average, and 0.5 eV too high on germanium. Barriers for holes were 0.7 eV too high on average, and Al₂O₃'s and HfO₂'s on silicon 0.9 to 2.3 eV too high. Nine of the alloy channels weren't compared, SiGe among them. The channel's gap, which the barrier for electrons subtracts, is unchecked, as are the density, the permittivity and the bonds.", "properties": {}}, "caveats": ["By our own rule, a cell is partly crystallised if its cations' strongest Bragg peak is over half a perfect crystal's. Glassy ones have 0.15 to 0.4 of it, and some lie between.", "The hybrid's gaps of these glasses can miss those of real films by about 2 eV either way. Silica's is 9.9 eV against a measured 8.9 (Afanas'ev and Stesmans, 2000)."], "quench_ps": 13.8, "partly_crystallised": false, "density_g_cm3": 4.81, "optical_permittivity_zz": 3.076, "gap_ev": {"r2scan": 4.114, "hse06": 5.258, "dielectric_dependent_pbe0": 6.761, "dielectric_dependent_pbe0_with_vibrations": 6.472}, "cations": {"Si": {"anions_around": 4.0, "median_bond_angstrom": 1.621}, "Ta": {"anions_around": 5.375, "median_bond_angstrom": 1.926}}, "largest_force_left_ev_angstrom": 0.062, "structure_from_learned_potential": {"lattice_angstrom": [[11.608, 0.0, 0.0], [0.0, 11.608, 0.0], [0.0, 0.0, 11.608]], "sites_fractional": [["O", 0.0131, 0.2151, 0.76], ["O", 0.3329, 0.1428, 0.2677], ["O", 0.5124, 0.7695, 0.298], ["O", 0.3377, 0.1685, 0.675], ["O", 0.6855, 0.6278, 0.2581], ["O", 0.3275, 0.6883, 0.1014], ["O", 0.6862, 0.3888, 0.1228], ["O", 0.6014, 0.5767, 0.781], ["Ta", 0.3624, 0.0702, 0.5461], ["O", 0.3969, 0.6013, 0.8876], ["Ta", 0.2073, 0.23, 0.3272], ["O", 0.9305, 0.7697, 0.9482], ["O", 0.0665, 0.1565, 0.3631], ["Ta", 0.4926, 0.1245, 0.3003], ["Ta", 0.22, 0.787, 0.5477], ["O", 0.1868, 0.2979, 0.9429], ["Si", 0.8414, 0.8493, 0.8677], ["O", 0.3128, 0.5701, 0.2929], ["O", 0.1981, 0.7947, 0.8882], ["O", 0.2594, 0.9474, 0.5569], ["Si", 0.9901, 0.1156, 0.4734], ["Si", 0.9866, 0.9098, 0.6472], ["Ta", 0.0277, 0.6869, 0.0452], ["O", 0.6888, 0.2507, 0.5346], ["O", 0.2148, 0.3864, 0.3752], ["O", 0.8942, 0.6884, 0.3591], ["Si", 0.2663, 0.8108, 0.1356], ["O", 0.0225, 0.03, 0.5811], ["O", 0.2849, 0.4647, 0.082], ["O", 0.5393, 0.7855, 0.7505], ["Si", 0.2101, 0.5262, 0.3753], ["O", 0.9017, 0.4674, 0.3685], ["O", 0.8875, 0.8565, 0.5562], ["O", 0.4395, 0.9728, 0.3952], ["O", 0.8684, 0.3733, 0.6798], ["O", 0.1527, 0.0255, 0.9012], ["Si", 0.4069, 0.8411, 0.3561], ["O", 0.4932, 0.0111, 0.6406], ["O", 0.421, 0.4174, 0.7833], ["Si", 0.3472, 0.5627, 0.1581], ["O", 0.5077, 0.3962, 0.5541], ["O", 0.7695, 0.9971, 0.1935], ["O", 0.4835, 0.5266, 0.164], ["Ta", 0.8937, 0.4606, 0.5404], ["Ta", 0.8114, 0.737, 0.4932], ["Si", 0.9567, 0.578, 0.3001], ["Si", 0.2483, 0.9245, 0.9111], ["O", 0.2913, 0.9126, 0.0447], ["O", 0.543, 0.9334, 0.9558], ["O", 0.2547, 0.1713, 0.4706], ["Ta", 0.2508, 0.6484, 0.8285], ["O", 0.1974, 0.2775, 0.1648], ["Ta", 0.5548, 0.2879, 0.0502], ["Ta", 0.5146, 0.937, 0.7953], ["O", 0.6287, 0.1515, 0.0187], ["O", 0.9777, 0.1705, 0.0037], ["O", 0.6614, 0.1434, 0.3306], ["O", 0.0921, 0.825, 0.6619], ["O", 0.5385, 0.0142, 0.1881], ["O", 0.5581, 0.4268, 0.9496], ["O", 0.7271, 0.472, 0.53], ["O", 0.8059, 0.1473, 0.6966], ["Ta", 0.6598, 0.9769, 0.0685], ["Si", 0.6344, 0.3722, 0.5021], ["O", 0.8916, 0.0492, 0.4012], ["O", 0.6554, 0.0147, 0.7734], ["O", 0.5156, 0.2665, 0.2059], ["O", 0.9462, 0.5976, 0.1581], ["O", 0.0936, 0.5695, 0.3159], ["Si", 0.1816, 0.4783, 0.6114], ["O", 0.1175, 0.599, 0.9545], ["O", 0.3052, 0.8511, 0.2602], ["O", 0.3665, 0.7691, 0.4656], ["O", 0.9468, 0.2327, 0.5373], ["O", 0.756, 0.7531, 0.8089], ["O", 0.3927, 0.2729, 0.0205], ["O", 0.5519, 0.2261, 0.7112], ["Ta", 0.6532, 0.1155, 0.6375], ["O", 0.6867, 0.7072, 0.5979], ["O", 0.4763, 0.1687, 0.4637], ["Si", 0.6437, 0.7643, 0.2559], ["O", 0.2713, 0.3757, 0.613], ["Ta", 0.4185, 0.313, 0.6631], ["O", 0.9159, 0.9173, 0.7692], ["O", 0.6861, 0.0093, 0.5145], ["O", 0.2966, 0.7125, 0.6949], ["O", 0.3516, 0.954, 0.8239], ["O", 0.6142, 0.3977, 0.3639], ["Ta", 0.6212, 0.4809, 0.2308], ["Si", 0.6491, 0.7006, 0.7342], ["Ta", 0.7452, 0.0134, 0.3567], ["Si", 0.5006, 0.5084, 0.8534], ["O", 0.6579, 0.8161, 0.1302], ["Si", 0.2663, 0.3265, 0.0549], ["O", 0.2241, 0.5726, 0.5096], ["O", 0.1222, 0.7763, 0.4341], ["O", 0.719, 0.829, 0.3628], ["O", 0.1259, 0.7814, 0.1298], ["O", 0.0561, 0.4438, 0.5641], ["Si", 0.9056, 0.2392, 0.6747], ["O", 0.8958, 0.617, 0.5723], ["Ta", 0.0844, 0.1758, 0.9011], ["O", 0.171, 0.5349, 0.739], ["O", 0.779, 0.9336, 0.9581]]}, "structure_after_r2scan": {"lattice_angstrom": [[12.334, 0.162, 0.262], [0.162, 10.99, 0.107], [0.262, 0.107, 11.462]], "sites_fractional": [["O", 0.0255, 0.2197, 0.7578], ["O", 0.3327, 0.1766, 0.2789], ["O", 0.5015, 0.7806, 0.3272], ["O", 0.3523, 0.2085, 0.6755], ["O", 0.649, 0.6071, 0.2807], ["O", 0.3312, 0.6947, 0.0981], ["O", 0.653, 0.4048, 0.0839], ["O", 0.6115, 0.5697, 0.8165], ["Ta", 0.3468, 0.084, 0.5696], ["O", 0.3917, 0.5814, 0.8799], ["Ta", 0.1925, 0.2342, 0.3345], ["O", 0.9387, 0.7767, 0.9512], ["O", 0.0634, 0.1425, 0.3628], ["Ta", 0.4773, 0.1288, 0.3085], ["Ta", 0.1976, 0.8129, 0.5573], ["O", 0.2046, 0.3023, 0.9428], ["Si", 0.8383, 0.84, 0.8779], ["O", 0.3003, 0.5878, 0.2969], ["O", 0.1864, 0.7868, 0.9105], ["O", 0.2401, 0.9678, 0.6112], ["Si", 0.9738, 0.1067, 0.4629], ["Si", 0.9557, 0.8835, 0.6352], ["Ta", 0.0514, 0.6957, 0.0307], ["O", 0.7325, 0.2624, 0.5341], ["O", 0.1876, 0.4034, 0.3637], ["O", 0.8726, 0.6638, 0.335], ["Si", 0.2619, 0.8153, 0.1451], ["O", 0.9894, 0.0123, 0.5717], ["O", 0.2808, 0.4624, 0.097], ["O", 0.5618, 0.7855, 0.7522], ["Si", 0.1937, 0.551, 0.3721], ["O", 0.9548, 0.4433, 0.3558], ["O", 0.8711, 0.8272, 0.5424], ["O", 0.4128, 0.9894, 0.4087], ["O", 0.8838, 0.3854, 0.6794], ["O", 0.1614, 0.0296, 0.8864], ["Si", 0.3899, 0.8478, 0.3707], ["O", 0.4648, 0.9946, 0.6445], ["O", 0.4603, 0.4603, 0.7033], ["Si", 0.3467, 0.5636, 0.1641], ["O", 0.5623, 0.4124, 0.4857], ["O", 0.7399, 0.9977, 0.2073], ["O", 0.4705, 0.5191, 0.1748], ["Ta", 0.9404, 0.4401, 0.5284], ["Ta", 0.8077, 0.687, 0.4904], ["Si", 0.9697, 0.5742, 0.2852], ["Si", 0.2446, 0.92, 0.9194], ["O", 0.2744, 0.929, 0.0551], ["O", 0.5405, 0.9236, 0.9621], ["O", 0.2368, 0.1732, 0.4793], ["Ta", 0.2506, 0.6303, 0.832], ["O", 0.1815, 0.2631, 0.1655], ["Ta", 0.537, 0.2833, 0.0443], ["Ta", 0.5064, 0.9363, 0.7946], ["O", 0.6196, 0.1466, 0.0173], ["O", 0.9996, 0.1801, 0.0083], ["O", 0.6252, 0.1154, 0.3668], ["O", 0.0605, 0.7985, 0.6577], ["O", 0.5205, 0.0266, 0.188], ["O", 0.5207, 0.3819, 0.9094], ["O", 0.775, 0.4929, 0.4937], ["O", 0.8196, 0.1579, 0.7252], ["Ta", 0.6433, 0.965, 0.0701], ["Si", 0.6921, 0.3822, 0.4661], ["O", 0.8708, 0.0678, 0.3912], ["O", 0.6265, 0.0405, 0.7818], ["O", 0.5252, 0.2875, 0.2225], ["O", 0.9769, 0.5924, 0.142], ["O", 0.0878, 0.6158, 0.3221], ["Si", 0.2028, 0.4754, 0.5998], ["O", 0.1213, 0.5801, 0.9413], ["O", 0.3063, 0.8569, 0.2658], ["O", 0.3415, 0.7789, 0.483], ["O", 0.9502, 0.2327, 0.5399], ["O", 0.7603, 0.7335, 0.8354], ["O", 0.3847, 0.2545, 0.0517], ["O", 0.564, 0.2438, 0.6729], ["Ta", 0.6851, 0.1346, 0.6519], ["O", 0.7069, 0.6759, 0.6219], ["O", 0.4487, 0.2028, 0.4726], ["Si", 0.6232, 0.7524, 0.2794], ["O", 0.3118, 0.4069, 0.5537], ["Ta", 0.4518, 0.3323, 0.5939], ["O", 0.8898, 0.9055, 0.7602], ["O", 0.7026, 0.0087, 0.5475], ["O", 0.275, 0.7218, 0.7052], ["O", 0.3547, 0.9272, 0.8412], ["O", 0.7077, 0.3676, 0.3248], ["Ta", 0.6065, 0.4485, 0.2298], ["Si", 0.6639, 0.6894, 0.7566], ["Ta", 0.7358, 0.0004, 0.3699], ["Si", 0.4974, 0.5006, 0.8279], ["O", 0.6388, 0.8075, 0.1492], ["Si", 0.2628, 0.3191, 0.0662], ["O", 0.1972, 0.5969, 0.5094], ["O", 0.1299, 0.8516, 0.4309], ["O", 0.7041, 0.8146, 0.3774], ["O", 0.1334, 0.7768, 0.1401], ["O", 0.086, 0.417, 0.5733], ["Si", 0.9185, 0.2423, 0.6852], ["O", 0.9355, 0.6064, 0.5517], ["Ta", 0.0987, 0.1882, 0.899], ["O", 0.2024, 0.5025, 0.7373], ["O", 0.7681, 0.9283, 0.9655]]}, "run_times": ["r²SCAN and HSE06 on the channel's crystal in our DFT code (8 atoms): 227 s on 16 vCPUs (AMD EPYC).", "melt, quench and vibrations of the glass with PET-MAD, 6 runs (104 atoms): 1,718 to 2,191 s each on 4 vCPUs (AMD EPYC).", "r²SCAN relaxation of the glass in our DFT code, 6 runs (104 atoms): 182 to 539 s each on 16 vCPUs (AMD EPYC, Intel Xeon).", "levels of the glass in our DFT code, once with HSE06 and twice with dielectric-dependent PBE0, 6 runs (104 atoms): 229 to 577 s each on 16 vCPUs (AMD EPYC, Intel Xeon).", "melt and quench of the insulator on the channel with PET-MAD, 10 runs (234 atoms): 808 to 2,080 s each on 16 vCPUs (AMD EPYC).", "r²SCAN relaxation of the stack in our DFT code, 10 runs (234 atoms): 269 to 484 s each on 16 vCPUs (AMD EPYC, Intel Xeon)."]}